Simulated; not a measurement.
{"molecule": "AlBr3(SMe2)", "what": "The cross section and rate for the ionisation of tribromo(dimethyl sulfide)aluminium by electrons, with its polarisability, in the gas", "formula": "C2H6AlBr3S", "ligands": {"SMe2": "dimethyl sulfide"}, "about": "Each species is calculated as one molecule in vacuum, in its lowest form found. Molecules are chosen to fill series, and some have never been made.", "series": ["The ions of MBr3(SMe2), in the gas", "The ions of Al(SMe2)X3, in the gas", "The ions of AlBr3L (L neutral), in the gas"], "method": {"structure": "The lowest form found of the neutral, a singlet, from starts that the learned potential OrbMol-v2 proposed. It was relaxed in ωB97X-D3(BJ), in PySCF.", "cross_section": "The binary-encounter-Bethe (BEB) model of Kim and Rudd (Phys. Rev. A 50, 3954), a formula with no fitted constant, on the binding and kinetic energies of Hartree–Fock orbitals from PySCF 2.15.1. Those are in def2-TZVP. The level with the largest share (94%) of the orbital that ωB97X-D3(BJ)'s ion lacks is moved to ωB97M-V's vertical ionisation energy, as is any that lies above that, and the others keep Hartree–Fock's energies, which are often too deep. The rates depend strongly on those levels, so they're rougher than the peak. It's the total over all the ions that a collision gives, but leaves out excitation followed by autoionisation. Orbitals of like energies are listed together. Atoms beyond Ne have that basis uncontracted, and SBKJC core potentials, after Huo and Kim (Chem. Phys. Lett. 319, 576). Ionisation from those cores is left out.", "on_G₀W₀'s_levels": "The same sum, on ωB97X-D3(BJ)'s orbitals in that basis, with their binding energies from PySCF's G₀W₀ (density-fitted, by analytic continuation), and with no level moved. Each estimates a band of the photoelectron spectrum, without spin–orbit coupling, though beyond about 20 eV a real band often breaks up into satellites. Levels that DFT puts deeper than 40 eV only keep DFT's energies, and are marked so. A level's make-up is Löwdin's, in the free atoms' orbitals.", "dipole_and_polarisability": "ωB97M-V without its VV10 term, in PySCF, with all electrons in x2c-TZVPPall and diffuse functions. The polarisability is the electronic part alone, from the dipole in small static fields."}, "checks_against_measurements": ["On 13 measured peak cross sections of main-group molecules (etchants, CO2 and halides of Si, Ga, Ge and Sn), BEB on Hartree–Fock's levels is off by a mean of 1.54 Å² (20.6%), and it misses the limits that were set beforehand (20% in values, 50% in their differences, and 85% of those with the right sign). Its mean signed error is -9.8%, and its largest is 3.71 Å². Its differences between related molecules are 38% off, and 10 of the 11 that are clearly not zero have the right sign. On those 13, BEB on G₀W₀'s levels is off by 22.7%, and misses the limits too. On 7 more (alcohols, oxides of nitrogen and C2H2), which are too few to judge, the two are off by 12.5% and 20.6%, or 16.1% and 19.5% with a rough value for SiMe4.", "The rates, and the cross sections away from the peak, aren't checked.", "On 240 measured photoelectron bands up to 20 eV, of 50 small closed-shell molecules with no metal (matched in order), G₀W₀ is off by a mean of 0.24 eV (1.6%) and at most 1.0 eV, which passes the limit of 3% that was set beforehand. On 58 measured first bands of closed shells, many with heavy atoms, G₀W₀ is off by a mean of 0.15 eV (1.3%) and at most 0.5 eV, which passes the limit of 3% that was set beforehand. Radicals' aren't checked.", "On 16 measured polarisabilities (of hydrides, halides, three metallocenes and OsO4), ωB97M-V is off by a mean of 0.31 Å³ (3.6%), which passes the limit of 6% that was set beforehand, as do its trends. It had no case like this one, so this counts as unchecked."], "vertical_ionisation_energy_eV": {"ωB97M-V": 10.02, "PBE0-D3(BJ)": 9.53, "r²SCAN-D4": 9.3, "B2GP-PLYP-D3(BJ)": 9.86, "CCSD(T)": 10.11}, "Hartree–Fock_orbitals_[binding_eV,kinetic_eV,electrons]": [[10.7, 18.8, 2, "moved to the ionisation energy"], [11.1, 18.6, 6], [11.4, 17.6, 4], [12.2, 20.6, 2], [12.7, 17.4, 4], [13.9, 21.1, 2], [15.1, 29.1, 2], [15.4, 17.9, 2], [16.7, 27.1, 2], [17.2, 25.9, 2], [17.8, 23.9, 2], [18.2, 21.6, 2], [23.7, 25.7, 2], [27.2, 30.0, 2], [27.5, 17.1, 2], [27.7, 12.9, 4], [30.9, 20.7, 2], [307.5, 435.9, 4]], "BEB_cross_section_Å²": {"12 eV": 0.881, "15 eV": 4.18, "20 eV": 9.84, "30 eV": 17.1, "50 eV": 22.4, "70 eV": 22.9, "100 eV": 21.6, "200 eV": 16.4, "500 eV": 9.23, "1000 eV": 5.5}, "its_peak": {"eV": 64, "Å²": 23.0}, "BEB_rate_coefficient_for_Maxwellian_electrons_m³_per_s": {"kT = 2 eV": {"value": 6e-16, "with_the_methods'_highest_and_lowest_ionisation_energies": [5.9e-16, 6.9e-16]}, "kT = 3 eV": {"value": 5.2e-15, "with_the_methods'_highest_and_lowest_ionisation_energies": [5.2e-15, 5.7e-15]}, "kT = 5 eV": {"value": 3.4e-14, "with_the_methods'_highest_and_lowest_ionisation_energies": [3.4e-14, 3.6e-14]}, "kT = 10 eV": {"value": 1.7e-13, "with_the_methods'_highest_and_lowest_ionisation_energies": [1.7e-13, 1.8e-13]}}, "on_G₀W₀'s_levels": {"G₀W₀_levels_[binding_eV,kinetic_eV,electrons,make-up]": [[10.1, 19.0, 2, "100% Br 4p"], [10.5, 18.9, 6, "87% Br 4p"], [10.8, 17.8, 4, "98% Br 4p"], [11.5, 20.9, 2, "43% S 3p, 33% Br 4p"], [12.1, 17.5, 4, "81% Br 4p"], [13.1, 21.8, 2, "32% S 3p, 26% Br 4p"], [14.3, 29.8, 2, "56% C 2p, 23% H 1s"], [14.5, 18.1, 2, "41% Br 4p"], [15.7, 27.5, 2, "60% C 2p, 35% H 1s"], [16.1, 26.1, 2, "54% C 2p, 23% H 1s"], [16.6, 23.9, 2, "56% C 2p, 27% H 1s"], [16.9, 21.2, 2, "46% C 2p, 21% H 1s"], [21.2, 27.0, 2, "26% S 3s, 26% H 1s"], [23.5, 13.4, 6, "84% Br 4s"], [24.1, 34.3, 2, "51% C 2s, 33% H 1s"], [26.6, 20.3, 2, "39% S 3s, 28% C 2s"], [281.4, 435.5, 4, "99% C 1s", "DFT's"]], "BEB_cross_section_Å²": {"12 eV": 1.42, "15 eV": 5.34, "20 eV": 11.7, "30 eV": 19.7, "50 eV": 25.1, "70 eV": 25.5, "100 eV": 23.9, "200 eV": 17.9, "500 eV": 10.0, "1000 eV": 5.95}, "its_peak": {"eV": 62, "Å²": 25.6}, "BEB_rate_coefficient_for_Maxwellian_electrons_m³_per_s": {"kT = 2 eV": 8.1e-16, "kT = 3 eV": 6.6e-15, "kT = 5 eV": 4.2e-14, "kT = 10 eV": 2e-13}, "agreement": "Its first level, at 10.13 eV, is within 1% of ωB97M-V's vertical ionisation energy without its spin–orbit shift. Its peak is 11% above that on Hartree–Fock's levels, and its rate at kT = 3 eV is 27% above theirs."}, "in_ωB97M-V": {"dipole_moment_D": 6.12, "mean_polarisability_Å³": 19.9}, "atoms_in_ωB97X-D3(BJ)_Å": "Al 0.000 0.000 0.000; Br 0.913 1.959 -0.696; Br -2.066 -0.429 -0.808; Br 0.464 -0.563 2.139; C 1.097 -1.093 -2.859; S 1.260 -1.630 -1.154; C 2.944 -1.140 -0.771; H 1.352 -0.028 -2.945; H 0.047 -1.246 -3.140; H 1.747 -1.709 -3.494; H 3.640 -1.760 -1.351; H 3.089 -1.320 0.303; H 3.086 -0.073 -0.989", "run_times": ["ωB97X-D3(BJ) relaxations of a neutral species, with its vibrations, and its single points in four functionals and with spin–orbit coupling, and its ions at that structure, its Hartree–Fock orbitals and its dipole in small fields, in PySCF (13 atoms): 1,153 s on 8 vCPUs (AMD EPYC).", "ωB97X-D3(BJ) single points of a neutral and its cation, with the neutral's Hartree–Fock orbitals and G0W0 levels, in PySCF (13 atoms): 253 s on 8 vCPUs (Intel Xeon)."]}